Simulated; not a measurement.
{"formula": "GaS", "space_group": "P-6m2", "property": "point defect", "of": {"defect": "P on S's site", "site": ["S", "2i", "2/3", "1/3", 0.1475]}, "method": {"name": "DD-RSH-CAM supercell at one k-point, with the atoms held where r²SCAN+rVV10 left them after a search in PBEsol, and corrected for its size", "program": "VASP 6.6.1, with our DFT code for the band gap and the permittivities, and pydefect 0.10.1 for the correction", "known_error": "Four deep acceptors' levels were 0.4 to 1.2 eV deeper than measured."}, "notes": ["Only the nearest neighbours are listed, so longer bonds may be left out.", "The remaining notes are on the crystal's structure and ground state.", "The gap in r²SCAN+rVV10 is typically 20 to 30% too narrow, by our tests."], "caution": "Some of these results are doubtful; see the notes after them.", "values": {"host_band_gap_eV": 2.77, "stable_charges": [0, -1], "transition_levels": [{"charges": "0/-1", "above_valence_band_eV": 0.81, "below_conduction_band_eV": 1.96}]}, "structure": {"cell": {"a": 3.58, "c": 15.522}, "sites": [["Ga", "2g", 0, 0, 0.0785], ["Ga", "2h", "1/3", "2/3", 0.4215], ["S", "2g", 0, 0, 0.3525], ["S", "2i", "2/3", "1/3", 0.1475]], "relaxed_in": "r²SCAN+rVV10", "starting_structure": "a calculated one from the Alexandria database"}, "ground_state": {"method": "r²SCAN+rVV10", "program": "our DFT code", "energy_above_hull_meV_per_atom": 0, "magnetic_order": "none"}, "notes_on_the_results": {"notes": ["Charges from +1 to −1 were calculated, in a supercell of 56 atoms whose images lie 9.5 Å apart. There, at one mean-value k-point, away from Γ, VASP relaxed ten defect structures with PBEsol, and then, with r²SCAN+rVV10, the best at each charge that the defect held. A relaxation stops, often at its first step in the second functional, once it is predicted to gain under 4 meV more in the first or 8 meV in the second, and that gain is counted. One that runs out of steps may have up to 50 meV left. The size correction (after Kumagai and Oba) uses a static permittivity of 5.4 to 9.5 by axis. Of two sites it is on the one that is lowest at a charge of −1, by 0.04 eV in PBEsol. Its other charges were started only there, and on another site its levels may differ.", "VASP then ran DD-RSH-CAM on three of the defect's structures and on the perfect cell, with the atoms held. Those are the states that were stable in r²SCAN or might become so, and the hybrid hasn't tested any other charge. The valence-band top is the perfect cell's highest level, moved by r²SCAN's step from its k-point to the true top, and the gap of 2.8 eV is DD-RSH-CAM's by our DFT code. DD-RSH-CAM's share of exact exchange falls from 100% at short range to 17% at long range, which is the inverse of the crystal's electronic permittivity, and is half way between at 0.4 Å.", "As the Fermi level rises through the gap, the defect's charge goes from 0 to −1. (0/−1) lies 0.81 eV above the valence-band top and 1.96 eV below the conduction-band bottom. No positive state was found to be stable in the gap (though the crossing (+1/0) lies only 0.07 eV inside the valence band).", "Counting from the valence-band top, the study from r²SCAN+rVV10's energies, in HSE06's gap of 2.4 eV, has (0/−1) at 0.53 eV. That puts (0/−1) 1.87 eV below HSE06's conduction-band bottom.", "At a charge of −1, it has 3 Ga at 2.31 Å, where S had 3 Ga at 2.33 Å. At a charge of 0, with one unpaired electron and 47% of the atoms' spin on one P, it has 3 Ga at 2.30 Å, where S had 3 Ga at 2.33 Å."]}, "run_times": {"this_property": ["Our DFT code, r²SCAN DFPT permittivity and Born charges with their ground state (8 atoms, 128 k-points, further k-points of its own for the field's response): 19 s on 16 vCPUs (AMD EPYC).", "Our DFT code, RPA@r²SCAN dielectric matrix at one q-point with its ground state (8 atoms, 9 k-points, 719 empty bands, 150 eV screening cutoff): 38 s on 16 vCPUs (Intel Xeon).", "Our DFT code, DD-RSH-CAM single point (8 atoms, 98 k-points): 48 s on 16 vCPUs (Intel Xeon).", "Our DFT code, DD-RSH-CAM's screened stand-in single point with band energies (8 atoms, 98 k-points, bands at 3 k-points): 95 s on 16 vCPUs (Intel Xeon).", "Our DFT code, r²SCAN single point, 2 runs (8 atoms): 7 s (98 k-points) and 10 s (363 k-points) on 4 vCPUs (AMD EPYC).", "Our DFT code, r²SCAN single point with band energies, 2 runs (8 atoms, 98 k-points): 8 s (bands at 12 k-points) and 11 s (bands at 53 k-points) on 4 vCPUs (AMD EPYC).", "Our DFT code, HSE06 single point with band energies (8 atoms, 98 k-points, bands at 3 k-points): 39 s on 16 vCPUs (AMD EPYC).", "Our DFT code, r²SCAN single point with band energies (8 atoms, 128 k-points, bands at 4 k-points): 9 s on 4 vCPUs (Intel Xeon).", "Our DFT code, r²SCAN DFPT Γ-point phonons, permittivity and Born charges with their ground state (8 atoms, 128 k-points, further k-points of its own for the field's response): 27 s on 16 vCPUs (AMD EPYC).", "pydefect, finite-size charge corrections, 11 runs: 2 to 4 s each on 4 vCPUs, summing to 25 s.", "Its runs, timed or not, include those on the perfect crystal, and the semilocal search for the defect's structures."]}}